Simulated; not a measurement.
{"formula": "Sr2MnHfO6", "space_group": "P4/mmm", "property": "band gap", "method": {"name": "HSE06, without phonons or spin–orbit coupling, but for the values that name the coupling", "program": "dft", "known_error": "In our tests on 44 magnetic insulators of 3d metals, HSE06 missed the measured gap, mostly an edge of absorption, by 0.7 eV on average, and was usually too wide."}, "notes": ["Whether the gap is direct is judged in the zone of the magnetic cell, which is twice as large as the crystal's primitive cell and folds its bands.", "HSE06 can hold up moments and open a false gap in a compound that is really a metal, as many with one d electron or a mixed valence are.", "That is with the moments along c, and is only an estimate, since a magnet's band edges may be other states in the two methods.", "The remaining notes are on the crystal's structure and ground state.", "r²SCAN+U can choose the wrong magnetic order, or give one to a crystal that really has none."], "structure": {"cell": {"a": 4, "c": 7.856}, "sites": [["Sr", "2g", 0, 0, 0.2344], ["Mn", "1c", 0.5, 0.5, 0], ["Hf", "1d", 0.5, 0.5, 0.5], ["O", "2e", 0, 0.5, 0.5], ["O", "2f", 0, 0.5, 0], ["O", "2h", 0.5, 0.5, 0.2353]], "relaxed_in": "r²SCAN+U (U = 1.7 eV on Mn)", "starting_structure": "a guess, made by putting other elements into a known structure and scaling its cell"}, "values": {"band_gap_eV": 1.42, "gap_type": "direct", "least_direct_gap_eV": 1.42, "band_gap_with_spin_orbit_eV": 1.42, "sizes_of_the_largest_moments_within_atomic_spheres_μB": {"Mn": 2.59}}, "ground_state": {"method": "r²SCAN+U", "program": "dft", "energy_above_hull_meV_per_atom": 69, "band_gap_eV": 0.42, "band_gap_with_spin_orbit_eV": 0.43, "magnetic_order": "antiferromagnetic"}, "notes_on_the_results": {"notes": ["Spin–orbit coupling doesn't change the gap in r²SCAN+U on this structure, and so is taken not to change HSE06's.", "The remaining notes are on the crystal's structure and ground state.", "The crystal lies 69 meV per atom above another structure of this formula, one built by analogy with a form of Sr₂MnMoO₆, in space group I4/m."]}, "run_times": {"this_property": ["HSE06 single point with band energies (20 atoms, 32 k-points, bands at 5 k-points, spin-polarised): 44 s on 16 vCPUs (AMD EPYC)."]}}